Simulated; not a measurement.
{"formula": "Y2Ni7P4", "space_group": "Pmn2_1", "property": "relaxed structure and formation energy", "method": {"name": "r²SCAN", "program": "dft", "known_error": "On compounds other than oxides and halides in our tests, it missed measured formation enthalpies by 0.06 eV per atom and volumes by 1.6% on average. Its competing phases and elements may have used any of our builds. Put on one zero, their energies agreed within 0.13 meV per atom in nine of ten, but about one magnetic run in fifty ended in another state."}, "notes": ["A learned potential took the relaxation's first steps, and DFT finished it. No distortion of lower symmetry was looked for, except any that an order of spins or orbitals brings, so the crystal may be unstable against one.", "The hull is built from a list of measured and predicted phases of these elements, in the same method. Most of those were relaxed by a learned potential and then loosely by DFT, which in a few left the potential's cell as it was.", "In our tests the cohesive energies of 22 transition metals missed by 0.4 eV per atom on average, and a compound carries its elements' errors in proportion.", "The states at the Fermi level are averaged over about 0.1 eV.", "A label such as Y1 counts that element's sites, in the structure's order.", "The formation energy is relative to hcp Y (ferromagnetic in r²SCAN, unlike the real metal; the moments lower that metal by about 40 meV per Y atom), ferromagnetic fcc Ni and black P (measured enthalpies usually start from red P or else from white P, which lies higher).", "Our list of phases has no other structure of this formula, so none was compared."], "structure": {"cell": {"a": 3.684, "b": 9.094, "c": 10.207}, "sites": [["Y", "2a", 0, 0.0584, 0], ["Y", "2a", 0, 0.4361, 0.2164], ["Ni", "2a", 0, 0.0581, 0.6958], ["Ni", "2a", 0, 0.0961, 0.3026], ["Ni", "2a", 0, 0.3058, 0.7919], ["Ni", "2a", 0, 0.4184, 0.5247], ["Ni", "2a", 0, 0.6866, 0.4836], ["Ni", "2a", 0, 0.7246, 0.8862], ["Ni", "2a", 0, 0.745, 0.1214], ["P", "2a", 0, 0.1821, 0.5058], ["P", "2a", 0, 0.4792, 0.9335], ["P", "2a", 0, 0.8113, 0.683], ["P", "2a", 0, 0.8447, 0.3105]], "relaxed_in": "r²SCAN", "before_relaxation": {"source": "a guess, made by putting other elements into another crystal's structure, and relaxing or resizing it with learned potentials", "space_group": "Pmn2_1", "cell": {"a": 3.703, "b": 9.045, "c": 10.205}, "sites": [["Y", "2a", 0, 0.0572, 0], ["Y", "2a", 0, 0.4347, 0.2204], ["Ni", "2a", 0, 0.0626, 0.6941], ["Ni", "2a", 0, 0.0949, 0.3015], ["Ni", "2a", 0, 0.3088, 0.7913], ["Ni", "2a", 0, 0.4207, 0.5299], ["Ni", "2a", 0, 0.6879, 0.4852], ["Ni", "2a", 0, 0.7246, 0.8877], ["Ni", "2a", 0, 0.7436, 0.1218], ["P", "2a", 0, 0.1841, 0.5033], ["P", "2a", 0, 0.4779, 0.938], ["P", "2a", 0, 0.8141, 0.6841], ["P", "2a", 0, 0.8437, 0.3111]]}}, "values": {"formation_energy_eV_per_atom": -0.935, "energy_above_hull_meV_per_atom": 0, "cohesive_energy_eV_per_atom": 5.12, "band_gap_eV": 0.0, "states_at_fermi_level_per_eV_per_atom": 0.54, "unenhanced_sommerfeld_coefficient_mJ_per_K2_per_mol_of_atoms": 1.27, "density_g_per_cm3": 6.92, "volume_Å3_per_atom": 13.15, "magnetic_order": "none", "dimensions_of_bonding": 3, "is_polar": true, "nearest_neighbours_Å": {"Ni–P": 2.13, "Y–P": 2.81}, "neighbours": {"Y1": "6 P (2 at 2.81, 2 at 2.86 and 2 at 2.88 Å), 11 Ni at 2.92 to 3.25 Å and 2 Y at 3.68 Å [YP₆ trigonal prism; 1 more P at 3.72 Å]", "Y2": "5 P (1 at 2.91, 2 at 2.93 and 2 at 2.98 Å), 12 Ni at 2.92 to 3.55 Å and 2 Y at 3.68 Å [2 more P at 3.75 to 3.84 Å]", "Ni1 and Ni6": "4 P at 2.22 to 2.37 Å, 5 Ni at 2.41 to 2.68 Å and 3 Y at 2.92 to 3.25 Å [NiP₄ tetrahedron, angles 102 to 123°]", "Ni2": "4 P (1 at 2.22, 1 at 2.29 and 2 at 2.37 Å), 4 Ni (2 at 2.56 and 2 at 2.60 Å) and 4 Y (2 at 3.07, 1 at 3.11 and 1 at 3.22 Å) [NiP₄ tetrahedron, angles 102 to 112°]", "Ni3 and Ni4": "3 P at 2.14 to 2.30 Å, 6 Ni at 2.46 to 2.91 Å and 3 Y at 2.99 to 3.15 Å", "Ni5": "4 P (1 at 2.28, 1 at 2.33 and 2 at 2.43 Å), 3 Ni (1 at 2.47 and 2 at 2.69 Å) and 4 Y (2 at 2.97 and 2 at 3.21 Å) [NiP₄ tetrahedron, angles 98 to 119°]", "Ni7": "3 P (1 at 2.13 and 2 at 2.29 Å), 7 Ni at 2.41 to 2.68 Å and 2 Y at 2.97 and 3.11 Å [1 more P at 3.09 Å]", "P1 and P4": "7 Ni at 2.13 to 2.37 Å and 2 Y at 2.81 to 2.86 Å", "P2": "6 Ni at 2.14 to 2.43 Å and 3 Y (1 at 2.91 and 2 at 2.98 Å)", "P3": "5 Ni at 2.22 to 2.37 Å and 4 Y (2 at 2.88 and 2 at 2.93 Å)"}, "lowest_mixture_of_other_formulas": [{"formula": "YNi4P2", "space_group": "P4_2/mnm", "share_of_atoms": 0.538, "formation_energy_eV_per_atom": -0.86, "structure_is_from": "the Materials Project"}, {"formula": "Y6Ni20P13", "space_group": "P-6", "share_of_atoms": 0.429, "formation_energy_eV_per_atom": -0.968, "structure_is_from": "the Materials Project"}, {"formula": "YNiP", "space_group": "P6_3/mmc", "share_of_atoms": 0.033, "formation_energy_eV_per_atom": -1.334, "structure_is_from": "the Materials Project"}], "energy_above_that_mixture_meV_per_atom": -13}, "notes_on_the_results": {"notes": ["Through its 6 P, Y1 shares faces with 2 Y, edges with 1 Y and 11 Ni, and corners with 2 Y (Y–P–Y 143°) and 16 Ni. Through its 5 P, Y2 shares edges with 3 Y and 7 Ni, and corners with 6 Y (Y–P–Y 140 to 143°) and 14 Ni. Through its 3 to 4 P, each Ni shares edges with 1 to 5 Y and 3 to 5 Ni, and corners with 2 to 6 Y and 10 to 14 Ni (Ni–P–Ni 70 to 144°).", "The relaxed crystal is itself among the listed phases, one built by analogy with a form of Ce₂Ni₇P₄.", "No lower state came from starting with parallel or opposed spins."]}, "run_times": {"relaxation_and_ground_state": ["The learned potential PET-OMat, first guess at the structure, which DFT may not use (26 atoms): 6 s on 4 vCPUs (AMD EPYC).", "r²SCAN single point, 4 runs (26 atoms): from 36 s (96 k-points, light settings) to 64 s (36 k-points, spin-polarised) on 4 vCPUs (Intel Xeon), summing to 3.2 min.", "r²SCAN single point, 9 runs: from 26 s (26 atoms, 96 k-points, spin-polarised, light settings) to 99 s (52 atoms, 48 k-points, spin-polarised, light settings) on 16 vCPUs (Intel Xeon), summing to 7.3 min.", "r²SCAN relaxation (26 atoms, 126 k-points, 5 steps): 73 s on 16 vCPUs (Intel Xeon).", "r²SCAN single point with band energies (26 atoms, 144 k-points, bands at 156 k-points): 64 s on 16 vCPUs (Intel Xeon).", "Together these used 2.8 vCPU-hours."]}}